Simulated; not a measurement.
{"formula": "Mn3Co", "space_group": "Immm", "property": "optical response and colour of a metal", "method": {"name": "r²SCAN", "program": "dft", "known_error": "In our tests on 21 metals, its reflectance near 633 nm missed the measured one by 4 percentage points in the median, but by 19 to 28 in copper, TiN and AuAl₂, and in an earlier test by 38 in VN."}, "notes": ["The spectrum is that of independent particles, without local fields or spin–orbit coupling. The free electrons' damping isn't calculated, but taken as 0.1 eV. The transitions between bands are smeared by 0.1 eV, and their lifetimes, which would smooth peaks and dips, are left out.", "A reflectance is a flat surface's at normal incidence, and the colour is that of its mirror reflection in daylight. They and ε are means over polarisations. The film is free-standing and has that mean ε, and the sunlight is AM1.5G. The sphere is far smaller than the wavelength, and a value for a range is a mean over photon energy. The dip is the lowest clear local minimum from 390 to 750 nm, and its place is only rough.", "These are the figures of the magnetic order that is given, and can change much with that order. The plasma energy and colour can be far off if the moments are false.", "The lowest plasmon is taken as the first energy at which ε₁ rises through zero with an ε₂ under 2, or under 5 if that zero is sharp. The strongest peak of energy loss can lie far higher. Over 8 eV ε₁ often grazes zero, so the plasmon can be many eV wide, and another zero could have counted. Its energy hasn't been tested against measurement.", "The remaining notes are on the crystal's structure and ground state.", "r²SCAN puts the magnetic metals Cr, Fe and Co too low in energy beside many of their compounds, so one that has been made can seem unstable, most of all where that element is among its competing phases.", "r²SCAN can give a metal moments that are too large, or that the real one lacks, and can choose the wrong order.", "r²SCAN's large moments on Mn made several metals' volumes over 5% too large in our tests."], "caution": "The crystal's structure or ground state is in some doubt; see the notes after the results.", "values": {"unscreened_plasma_energy_of_free_electrons_eV": 3.08, "least_unscreened_plasma_energy_over_polarisations_eV": 2.7, "polarisation_of_plasmon_and_onset": "along a", "lowest_plasmon_eV": 14.61, "interband_onset_eV": null, "reflectance_percent": {"450 nm": 54, "550 nm": 55, "633 nm": 52, "650 nm": 51}, "permittivity_at_633_nm": {"ε1": 12, "ε2": 23}, "dip_in_reflectance": {"wavelength_nm": 740, "reflectance_percent": 49}, "interband_ε2": {"0.5 eV": 40, "0.75 eV": 27, "1 eV": 24, "1.25 eV": 26, "1.5 eV": 24, "2 eV": 24, "3 eV": 18, "5 eV": 8.5}, "colour_CIELAB": {"L*": 79, "a*": -4, "b*": 1, "C*": 4}, "sunlight_absorbed_by_an_opaque_piece_percent": 46, "daylight_through_a_10_nm_film_percent": 16, "width_of_hyperbolic_range_eV": 0.0, "absorption_of_a_small_sphere_in_water_um2_per_um3": {"400 to 700 nm": 11, "700 to 1350 nm": 4.4}, "mean_interband_ε2_from_800_to_2500_nm": 27}, "structure": {"cell": {"a": 3.097, "b": 4.117, "c": 8.113}, "sites": [["Mn", "2a", 0, 0, 0], ["Mn", "4j", 0.5, 0, 0.2535], ["Co", "2c", 0.5, 0.5, 0]], "relaxed_in": "r²SCAN", "starting_structure": "a calculated one from the Open Quantum Materials Database"}, "ground_state": {"method": "r²SCAN", "program": "dft", "energy_above_hull_meV_per_atom": 46, "magnetic_order": "antiferromagnetic", "kind_of_order_is_decided_in_this_method": false}, "notes_on_the_results": {"notes": ["The free electrons' plasma energy is 3.08 eV (3.5 along a, 2.7 along b and 3.0 along c). The plasmon is given for light polarised along a, where the crystal conducts best. That polarisation's ε₁ first rises through zero at 0.55 eV, but with an ε₂ of 21 that is too damped to count as a plasmon. The lowest zero that is sharp, or has little loss, is the plasmon at 14.61 eV.", "Up to 8 eV, the mean ε₂ of the transitions between bands has a local peak of 28 at 2.3 eV. For light polarised along a, the ε₂ of the transitions between bands is already over 1 at 0.3 eV, the lowest energy that is looked at, so no onset is given. A clear window, in which it stays under 1 just above the plasmon, is looked for only where the plasmon lies under 5 eV.", "At 633 nm, depending on the polarisation, it reflects 52% along a, 54% along b and 50% along c, a contrast of 4 points.", "The absorption of a small sphere of it in water has no strong, clear peak between 0.5 and 5 eV, but rises to 62 μm² per μm³ by 5 eV. The sphere's plasmon needs ε₁ near −3.5 and a small ε₂.", "From 2.62 eV to 3.28 eV, ε₁ is negative for one polarisation and positive for another, and that is the widest of several such stretches. But to count as hyperbolic it has to be larger in size than ε₂ in both, and no such range is 0.05 eV wide. Within that stretch it comes nearest at 2.83 eV, where ε is −0.08 + 19i along a, −2.4 + 17i along b and 2.6 + 18i along c.", "The remaining notes are on the crystal's structure and ground state.", "The crystal's relaxation began in space group Fm-3m with 4 atoms in the primitive cell, and didn't keep that symmetry.", "The magnetic order is undecided, since the runs disagree on how the lowest states rank.", "Against the structure on which the magnetic orders were first compared, the lowest one's relaxation strains the crystal by up to 36.3%."]}, "run_times": {"this_property": ["r²SCAN single point with independent-particle optics (8 atoms, 864 k-points, 432-point k-mesh for the optics, 137 bands, k·p interpolation between the k-points, spin-polarised): 1.8 min on 16 vCPUs (Intel Xeon)."]}}